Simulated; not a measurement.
{"formula": "EuRu4Sb12", "space_group": "Im-3", "property": "magnetic ordering temperature, exchange couplings and magnons", "method": {"name": "r²SCAN+U (U = 5.4 eV on Eu) linear response, with a classical Monte Carlo", "program": "The DFT code and UppASD 6.0.2"}, "notes": ["These values belong to the calculated collinear order, which may well not be the real one, and another order would have others.", "The spins are turned slightly, with all the electrons free to relax, and the energy is mapped on E = −Σ J e·e over pairs of unit vectors, so a positive J favours parallel spins.", "The Curie–Weiss temperature is much rougher than an ordering temperature, and can have the wrong sign where couplings compete.", "A coupling's neighbours are the number of such pairs that an atom of its first site has, on average.", "The values leave out spin–orbit coupling.", "The remaining notes are on the crystal's structure and ground state.", "r²SCAN puts Eu's filled 4f levels too high, which narrows the gap of a compound of divalent Eu or closes it, and its volume can be 5% too small.", "r²SCAN can choose the wrong magnetic order in a metal."], "caution": "Some of these results are doubtful; see the notes after them.", "structure": {"cell": {"a": 9.341}, "sites": [["Eu", "2a", 0, 0, 0], ["Ru", "8c", 0.25, 0.25, 0.25], ["Sb", "24g", 0, 0.1581, 0.3421]], "relaxed_in": "r²SCAN", "starting_structure": "a calculated one from the Materials Project"}, "values": {"curie_temperature_K": 14, "mean_field_temperature_K": 16, "curie_weiss_temperature_K": 16, "model_keeps_the_order": true, "magnon_bandwidth_meV": 1.7, "mean_spins_with_what_they_induce_μB": {"Eu": 6.73}, "chief_couplings": [{"pair": "Eu–Eu", "distance_Å": 8.09, "neighbours": 8, "J_meV": 0.21}, {"pair": "Eu–Eu", "distance_Å": 9.34, "neighbours": 6, "J_meV": 0.33}, {"pair": "Eu–Eu", "distance_Å": 13.21, "neighbours": 12, "J_meV": 0.03}, {"pair": "Eu–Eu", "distance_Å": 15.49, "neighbours": 24, "J_meV": 0.01}]}, "measured": ["The measured magnetic order of its Eu atoms is ferromagnetic, by magnetisation measurements, on a single crystal, at low temperature (Bauer et al., Journal of Physics: Condensed Matter, 2004).", "The measured Curie temperature of its Eu atoms is 4 K, by magnetisation measurements, on a single crystal (Bauer et al., Journal of Physics: Condensed Matter, 2004).", "Another published value of the Curie temperature of its Eu atoms is about 3.3 K (quoted by Jeon et al., Physical Review B, 2017).", "A real order can be non-collinear, or repeat over a longer distance than any of the few arrangements that are calculated.", "Measured: Curie temperature 3.3 K (filled skutterudite, polycrystal).", "Measured: Curie temperature 4 K (filled skutterudite).", "Measured: Curie-Weiss temperature 3 K (filled skutterudite).", "Measured: Curie-Weiss temperature 6.1 K (filled skutterudite, polycrystal)."], "ground_state": {"method": "r²SCAN", "program": "dft", "energy_above_hull_meV_per_atom": 0, "magnetic_order": "ferromagnetic", "kind_of_order_is_decided_in_this_method": false}, "notes_on_the_results": {"notes": ["Europium's couplings are weak, so they can be sensitive to the PAW data, to the U, and to the orbitals on which that acts, which here are orthogonalised pseudo-atomic ones.", "In this calculation it is a metal.", "All of one atom's couplings add up to: Eu +4.25 meV. The model fades them out between 12 and 24 Å, and each sum is of the faded ones, though the chief couplings are given whole.", "In the model this order is stable against every small turn, so no spiral, canting or other order lies lower.", "The magnons are from linear spin-wave theory without anisotropy, and the stiffness D of ħω = Dq² is 20 meV Å². That is an exchange stiffness A of 0.13 pJ/m. But the long waves depend too much on distant couplings for that to be given as a value. The higher magnons would be broadened by the electrons' spin flips.", "The response is on a k-mesh of 216 points, with a smearing of 0.1 eV.", "A metal's distant couplings converge slowly. In our test on 142 metals of up to 16 atoms, by the force theorem, a k-mesh 1.5 times as fine, with the couplings faded out by 36 Å, changed the mean-field temperature by a median 1%. It changed those stiffnesses and magnon speeds that we would give as values by a median 3%, and one in ten by over 14%, and it reversed the order's stability against small turns in 9 of the metals.", "The remaining notes are on the crystal's structure and ground state.", "The magnetic order is undecided, since the lowest states are too close to rank with confidence."]}, "run_times": {"this_property": ["r²SCAN+U single point (17 atoms, 32 k-points, spin-polarised, light settings): 18 s on 4 vCPUs (AMD EPYC).", "r²SCAN+U single point with exchange couplings (17 atoms, 6×6×6 k-mesh, spin-polarised): 7.2 min on 16 vCPUs (Intel Xeon).", "UppASD, classical Heisenberg Monte Carlo temperature scan with the model's ground state and spin waves (1 spin and 68 couplings per cell, supercells of some thousands of spins): 2.2 min on 2 vCPUs (AMD EPYC).", "Together these used 2.0 vCPU-hours."]}}